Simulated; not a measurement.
{"formula": "Ba3Pb(SO4)4", "space_group": "Pm", "property": "Bader charges", "method": {"name": "r²SCAN, with Bader's analysis of the density", "program": "our DFT code", "known_error": "In our tests on over 100 crystals, our DFT code's and VASP's mean charges of an element differed by 0.01 e in the median, and by about 0.3 e at most, in perchlorates, where our DFT code's match a calculation with all the electrons."}, "notes": ["A Bader charge is not an oxidation state: in a salt it's usually smaller, and in an alloy it also counts how the atoms share the space.", "Our own script averages the atoms' charges, and gives any maximum of the density on a bond between two like atoms of a non-metal or metalloid to those atoms.", "The values leave out spin–orbit coupling.", "The remaining notes are on the crystal's structure and ground state.", "The gap in r²SCAN is typically 20 to 30% too narrow, by our tests.", "With spin–orbit coupling a gap in r²SCAN is usually too narrow, so it needn't be nearer the real one than the gap without."], "structure": {"cell": {"a": 7.12, "b": 5.447, "c": 8.781, "beta": 90.29}, "sites": [["Ba", "1a", 0, 0, 0], ["Ba", "1a", 0.1798, 0, 0.4975], ["Ba", "1b", 0.4993, 0.5, 0.8649], ["Pb", "1b", 0.6783, 0.5, 0.3672], ["S", "1a", 0.5274, 0, 0.1206], ["S", "1a", 0.6541, 0, 0.6073], ["S", "1b", 0.0288, 0.5, 0.744], ["S", "1b", 0.1503, 0.5, 0.2449], ["O", "1a", 0.4, 0, 0.9864], ["O", "1a", 0.4244, 0, 0.2638], ["O", "1a", 0.7437, 0, 0.7582], ["O", "1a", 0.7905, 0, 0.4813], ["O", "1b", 0.2313, 0.5, 0.0912], ["O", "1b", 0.2968, 0.5, 0.3656], ["O", "1b", 0.8879, 0.5, 0.8672], ["O", "1b", 0.9429, 0.5, 0.5916], ["O", "2c", 0.0285, 0.2799, 0.264], ["O", "2c", 0.1511, 0.2794, 0.762], ["O", "2c", 0.5321, 0.2224, 0.5917], ["O", "2c", 0.6504, 0.2221, 0.1115]], "relaxed_in": "r²SCAN", "starting_structure": "a calculated one from the Materials Project"}, "values": {"mean_charges_e": {"Ba": 1.72, "Pb": 1.62, "S": 4.06, "O": -1.44}, "mean_basin_volumes_Å3": {"Ba": 23.2, "Pb": 21.1, "S": 3.4, "O": 14.8}}, "ground_state": {"method": "r²SCAN", "program": "our DFT code", "energy_above_hull_meV_per_atom": 3, "magnetic_order": "none"}, "run_times": {"this_property": ["Our DFT code, r²SCAN single point with Bader charges (24 atoms, 120 k-points): 38 s on 16 vCPUs (Intel Xeon)."]}}